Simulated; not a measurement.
{"formula": "LaZrNi2As2", "space_group": "P-3m1", "property": "electric field gradients and quadrupole couplings", "method": {"name": "r²SCAN", "program": "our DFT code", "known_error": "In our tests on 74 crystals, 83 quadrupole couplings of various elements lay typically 10% from the measured ones, and within 25% four times in five, though small ones can be far off."}, "notes": ["The gradients are for atoms at rest. Vzz is the tensor's principal value of largest size. A coupling is the size of eQVzz/h, for the isotope's tabulated quadrupole moment Q (Stone, IAEA, INDC(NDS)-0833, 2021).", "The gradient at Ni is less sure than the known error says. In our repeats of gradients over 0.3 × 10²¹ V/m² that passed our other checks, our DFT code's and VASP's sizes differed by over a quarter at 17 of 48 sites of Ni and 12 of 44 of Ir, against 4% of all others."], "caution": "Some of these results are doubtful; see the notes after them.", "structure": {"cell": {"a": 3.993, "c": 7.918}, "sites": [["La", "1a", 0, 0, 0], ["Zr", "1b", 0, 0, 0.5], ["Ni", "2d", "1/3", "2/3", 0.2939], ["As", "2d", "1/3", "2/3", 0.7324]], "relaxed_in": "r²SCAN", "starting_structure": "a calculated one from the Alexandria database"}, "values": {"sites": {"La": {"Vzz_1e21_V_per_m2": -1.12, "asymmetry": 0.0, "isotope": "139La", "quadrupole_coupling_size_MHz": 5.58, "highest_NQR_line_MHz": 1.19}, "Zr": {"Vzz_1e21_V_per_m2": 0.03}, "Ni": {"Vzz_1e21_V_per_m2": 2.59, "asymmetry": 0.0, "isotope": "61Ni", "quadrupole_coupling_size_MHz": 10.2, "highest_NQR_line_MHz": 5.08}, "As": {"Vzz_1e21_V_per_m2": -0.18, "asymmetry": 0.0, "Vzz_axis": "along c", "isotope": "75As", "quadrupole_coupling_size_MHz": 1.35, "highest_NQR_line_MHz": 0.676}}}, "ground_state": {"method": "r²SCAN", "program": "our DFT code", "energy_above_hull_meV_per_atom": 50, "magnetic_order": "none"}, "notes_on_the_results": {"notes": ["At As, a coarser mesh of k-points changes the gradient by 12%.", "By Löwdin's projections, As's p orbital along the axis of Vzz holds 1.35 electrons, and the two across it 1.31 each on average. These counts move charge from anions to cations, so they compare only between sites with like neighbours, and to about 0.03 electron. In our tests an imbalance of under 0.2 electron followed the gradient poorly.", "At La, Zr and Ni, a coarser mesh of k-points may change the gradient by up to a quarter, or by 0.04 × 10²¹ V/m² where it is small.", "At Zr the asymmetry comes out as 0.00, and 91Zr's coupling and highest NQR line as 0.131 and 0.039 MHz. Only Vzz is given as a value, and it shows only that the gradient is near zero, since in a metal so small a one may be mostly the k-mesh's noise."]}, "run_times": {"this_property": ["Our DFT code, r²SCAN single point with electric field gradients (6 atoms, 4,356 k-points): 12 s on 16 vCPUs (AMD EPYC).", "Our DFT code, r²SCAN single point with electric field gradients (6 atoms, 1,944 k-points): 52 s on 4 vCPUs (Intel Xeon).", "Our DFT code, r²SCAN single point (6 atoms, 1,029 k-points): 41 s on 4 vCPUs (Intel Xeon).", "Together these used 9.4 vCPU-minutes."]}}